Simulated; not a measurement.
{"formula": "CoIr", "space_group": "I4_1/amd", "property": "magnetic moments under pressure", "method": {"name": "r²SCAN, from cells of slightly less and more volume with the shape and atoms relaxed, at 0 K", "program": "dft", "known_error": "In our tests of r²SCAN on three strongly magnetic metals, the net moment's fall with pressure was within 12% of the measured one in two of them, but three times too small in YFe₂, and in 29 crystals whose d ln m/d ln V was 1 or more, another meta-GGA found no magnetic order in half, and typically differed by a factor of two in the rest."}, "notes": ["The values leave out spin–orbit coupling.", "The remaining notes are on the crystal's structure and ground state.", "r²SCAN puts the magnetic metals Cr, Fe and Co too low in energy beside many of their compounds, so one that has been made can seem unstable, most of all where that element is among its competing phases.", "A non-collinear magnetic order, of which none was calculated, may be lower.", "r²SCAN can give a metal moments that are too large, or that the real one lacks, and can choose the wrong order."], "caution": "The crystal's structure or ground state is in some doubt; see the notes after the results.", "structure": {"origin_choice": 2, "cell": {"a": 3.7, "c": 7.379}, "sites": [["Co", "4a", 0, 0.75, 0.125], ["Ir", "4b", 0, 0.25, 0.375]], "relaxed_in": "r²SCAN", "starting_structure": "a calculated one from the Alexandria database"}, "values": {"log_moment_slope_with_log_volume": 1.46, "hydrostatic_bulk_modulus_GPa": 261}, "ground_state": {"method": "r²SCAN", "program": "dft", "energy_above_hull_meV_per_atom": 60, "magnetic_order": "ferromagnetic"}, "notes_on_the_results": {"notes": ["With 2% less and more volume (steps of 0.02 in ln V), and the shape and atoms relaxed, in the same magnetic order, the pressure changes by +5.28 and −5.17 GPa, which is a bulk modulus of 261 GPa. Each 1% of volume changes a by 0.41% and c by 0.17%.", "The integral of the spin density's size, which is 1.10 μB per atom, changes by −3.46% when squeezed and by +2.39% when stretched, so d ln m/d ln V is 1.46. The net moment changes by −0.067 and +0.043 μB per formula unit.", "The remaining notes are on the crystal's structure and ground state.", "Another structure of this formula, one from the Materials Project in space group P-6m2, lies 49 meV per atom below the crystal."]}, "run_times": {"this_property": ["r²SCAN relaxation in a fixed cell, 7 runs (4 atoms, 4,500 k-points, spin-polarised, 1 step): 12 to 17 s each on 16 vCPUs (AMD EPYC), summing to 95 s."]}}